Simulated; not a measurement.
{"formula": "MnAl2SeS3", "space_group": "P1", "property": "phonon spectrum", "method": {"name": "harmonic phonons by finite displacements in r²SCAN", "program": "The DFT code for the forces and phonopy 4.13 for the dynamical matrices, with our own scripts for the force constants, their interpolation and the sums", "known_error": "In our tests of r²SCAN on magnetic insulators, mostly with a U, the highest optical frequency at Γ, without any longitudinal shift, was typically 1% from the measured one and at worst 35% (17 crystals), and the entropy, which lacks the spins' part, up to 22% too low (4). Those tests had phonopy's usual interpolation, and not this one, which hasn't been tested against measurement. It's least sure for the softest sound waves, which it can make too stiff or too soft, and so for the displacements, above all in layers, chains or molecules."}, "notes": ["The force constants are from frozen waves at 8 distinct wavevectors, on a superlattice that is at least 10 Å across.", "The LO–TO splitting is from Born charges and ε∞ found by perturbation theory with PBEsol+U, on the crystal as relaxed in PBEsol+U, with a U of 3.9 eV on Mn, so the longitudinal modes and the highest frequency are less sure than the rest.", "The optical frequencies at Γ are without the shift of the longitudinal modes.", "The sums over the modes are given whether or not the crystal survives to each temperature, and leave out anharmonicity, thermal expansion and the spins' part.", "An instability between the calculated wavevectors could be missed, as could a weak one to a uniform strain.", "The Debye temperature is that of a Debye spectrum with the same mean frequency, and can lie far from the usual one, which rests on the sound waves.", "Wavevectors q are in the reciprocal axes of the conventional cell.", "The remaining notes are on the crystal's structure and ground state.", "r²SCAN can choose the wrong magnetic order, or give one to a crystal that really has none."], "caution": "The crystal's structure or ground state is in some doubt; see the notes after the results.", "structure": {"cell": {"a": 5.494, "b": 5.559, "c": 6.439, "alpha": 114.6, "beta": 114.72, "gamma": 90.59}, "sites": [["Mn", "1a", 0, 0, 0], ["Al", "1a", 0.2317, 0.7437, 0.4864], ["Al", "1a", 0.4859, 0.5074, 0.9936], ["Se", "1a", 0.5993, 0.1332, 0.7198], ["S", "1a", 0.1279, 0.6185, 0.7367], ["S", "1a", 0.3711, 0.4015, 0.2495], ["S", "1a", 0.8603, 0.8577, 0.2496]], "relaxed_in": "r²SCAN", "starting_structure": "a calculated one from the Open Quantum Materials Database"}, "values": {"has_imaginary_modes": false, "highest_frequency_cm-1": 484, "optical_frequencies_at_gamma_cm-1": [96, 112, 123, 162, 168, 186, 201, 217, 276, 282, 305, 308, 385, 391, 420, 427, 431, 436], "highest_longitudinal_frequency_at_gamma_cm-1": 484, "frequencies_at_zone_boundary_cm-1": {"q = (0, 1/2, 1/2)": [52, 77, 89, 99, 121, 136, 147, 160, 182, 195, 236, 252, 263, 303, 317, 382, 393, 425, 437, 453, 468], "q = (1/2, 0, 1/2)": [57, 77, 100, 104, 115, 121, 140, 168, 179, 196, 229, 241, 288, 299, 318, 380, 398, 425, 434, 452, 468], "q = (1/2, 0, 0)": [58, 75, 91, 103, 119, 124, 147, 156, 185, 195, 227, 257, 281, 293, 320, 374, 408, 427, 436, 449, 460], "q = (0, 1/2, 0)": [61, 82, 87, 100, 117, 121, 144, 157, 188, 195, 221, 248, 290, 307, 323, 373, 416, 424, 427, 437, 471], "q = (1/2, 1/2, 0)": [62, 72, 85, 88, 106, 119, 130, 149, 198, 209, 240, 253, 278, 306, 318, 376, 408, 428, 436, 445, 452], "q = (1/2, 1/2, 1/2)": [65, 75, 77, 85, 100, 124, 133, 163, 180, 205, 244, 264, 279, 305, 311, 372, 410, 425, 437, 450, 454], "q = (0, 0, 1/2)": [71, 84, 94, 96, 110, 125, 143, 147, 165, 193, 229, 261, 280, 300, 318, 372, 420, 429, 450, 454, 462]}, "dispersion_cm-1": {"(ζ, 0, 0)": {"ζ = 0": [0, 0, 0, 96, 112, 123, 163, 168, 187, 201, 224, 278, 283, 305, 310, 389, 391, 425, 431, 432, 475], "ζ = 1/8*": [22, 29, 40, 98, 110, 124, 160, 166, 183, 201, 226, 274, 285, 300, 314, 384, 397, 425, 431, 435, 473], "ζ = 1/4*": [41, 54, 74, 99, 107, 126, 154, 163, 179, 201, 229, 267, 284, 295, 318, 379, 403, 425, 432, 441, 469], "ζ = 3/8*": [54, 70, 88, 101, 115, 125, 149, 158, 181, 198, 228, 260, 282, 293, 320, 375, 407, 427, 434, 447, 463], "ζ = 1/2": [58, 75, 91, 103, 119, 124, 147, 156, 185, 195, 227, 257, 281, 293, 320, 374, 408, 427, 436, 449, 460]}, "(0, ζ, 0)": {"ζ = 0": [0, 0, 0, 96, 113, 123, 162, 168, 187, 203, 218, 277, 283, 305, 320, 385, 405, 425, 428, 432, 464], "ζ = 1/8*": [22, 29, 40, 95, 114, 121, 158, 166, 188, 202, 217, 273, 286, 304, 321, 382, 408, 425, 428, 433, 465], "ζ = 1/4*": [42, 55, 75, 92, 113, 122, 149, 162, 188, 200, 218, 264, 289, 303, 323, 377, 412, 425, 427, 435, 468], "ζ = 3/8*": [55, 75, 85, 99, 110, 124, 144, 158, 188, 197, 219, 254, 290, 305, 324, 374, 415, 425, 427, 437, 470], "ζ = 1/2": [61, 82, 87, 100, 117, 121, 144, 157, 188, 195, 221, 248, 290, 307, 323, 373, 416, 424, 427, 437, 471]}, "(0, 0, ζ)": {"ζ = 0": [0, 0, 0, 96, 112, 123, 162, 169, 188, 203, 220, 276, 283, 305, 318, 387, 400, 421, 428, 436, 470], "ζ = 1/8*": [26, 26, 37, 96, 112, 121, 159, 167, 184, 202, 222, 276, 284, 299, 321, 383, 405, 422, 432, 438, 469], "ζ = 1/4*": [50, 51, 70, 98, 111, 117, 151, 159, 177, 200, 226, 274, 282, 295, 321, 377, 413, 424, 440, 444, 467], "ζ = 3/8*": [66, 72, 89, 98, 110, 122, 144, 150, 169, 196, 229, 265, 280, 298, 319, 373, 418, 427, 448, 450, 464], "ζ = 1/2": [71, 84, 94, 96, 110, 125, 143, 147, 165, 193, 229, 261, 280, 300, 318, 372, 420, 429, 450, 454, 462]}}, "density_of_states": {"bin_width_cm-1": 25, "percent_of_modes": [0, 1, 7, 10, 10, 6, 5, 7, 3, 4, 5, 5, 7, 0, 2, 3, 5, 13, 5, 0]}, "mean_frequency_cm-1": 246, "mean_frequency_by_element_cm-1": {"Mn": 160, "Al": 325, "Se": 149, "S": 254}, "debye_temperature_of_the_mean_frequency_K": 472, "widest_gap_cm-1": 41, "branch_groups": [{"branches": 15, "range_cm-1": [0, 329], "kinetic_energy_percent": {"S": 45, "Mn": 20, "Se": 19, "Al": 16}}, {"branches": 6, "range_cm-1": [370, 484], "kinetic_energy_percent": {"Al": 60, "S": 37}}], "zero_point_energy_meV_per_atom": 45.8, "vibrational_free_energy_meV_per_atom": {"50 K": 45, "100 K": 43, "200 K": 28, "298 K": 5, "600 K": -108, "1000 K": -315}, "vibrational_entropy_J_per_K_mol_atoms": {"50 K": 2.6, "100 K": 8.3, "200 K": 18.9, "298 K": 27.1, "600 K": 43.2, "1000 K": 55.6}, "isochoric_heat_capacity_J_per_K_mol_atoms": {"50 K": 5.3, "100 K": 11.6, "200 K": 18.8, "298 K": 21.7, "600 K": 24.0, "1000 K": 24.6}, "isochoric_specific_heat_at_298_K_J_per_g_K": 0.534, "mean_on_site_force_constant_N_per_m": {"Mn": 107, "Al": 198, "Se": 140, "S": 151}, "rms_displacement_along_one_axis_at_298_K_Å": {"Mn": 0.114, "Al": 0.099, "Se": 0.104, "S": 0.104}, "rms_displacement_along_one_axis_at_0_K_Å": {"Mn": 0.051, "Al": 0.053, "Se": 0.045, "S": 0.054}, "rms_displacement_by_axis_at_298_K_Å": {"Mn": {"a": 0.11, "b": 0.106, "c": 0.117}, "Al": {"a": 0.101, "b": 0.101, "c": 0.096}, "Se": {"a": 0.101, "b": 0.104, "c": 0.113}, "S": {"a": 0.104, "b": 0.103, "c": 0.099}}}, "ground_state": {"method": "r²SCAN", "program": "dft", "energy_above_hull_meV_per_atom": 4, "magnetic_order": "antiferromagnetic"}, "notes_on_the_results": {"notes": ["For the interpolation, each force constant, apart from the dipoles' part, which is summed by Ewald's method, is shared among its pair's periodic images, with weights that fall as the seventh power of their distance, and the shares are then adjusted to meet Born and Huang's conditions of rotational invariance and zero stress. That leaves the modes at the superlattice's own wavevectors as they were calculated.", "The zone's boundary is listed only where a wave doubles the cell. The softest mode there has 36% of its kinetic energy on Se, 25% on Mn, 23% on S and 16% on Al.", "The forces are those of its calculated antiferromagnetic order at 0 K.", "The dispersion's lines are in the reciprocal axes of the conventional cell, and run from Γ up to the wave that doubles the primitive cell. A point with * is interpolated, which is least sure for the lowest branches, and can make a real mode imaginary, or an imaginary one real. At ζ = 0 the longitudinal modes have their shift for that direction.", "The remaining notes are on the crystal's structure and ground state.", "Without a U, the gap in r²SCAN of a compound with moments on an open d shell can be several times too narrow."]}, "run_times": {"this_property": ["r²SCAN single point, 190 runs (spin-polarised): from 9 s (14 atoms, 72 k-points) to 51 s (28 atoms, 36 k-points) on 16 vCPUs, summing to 59 min.", "PBEsol+U single point (14 atoms, 32 k-points, spin-polarised): 15 s on 4 vCPUs (AMD EPYC).", "PBEsol+U single point (14 atoms, 140 k-points, spin-polarised): 17 s on 16 vCPUs (AMD EPYC).", "PBEsol+U relaxation (14 atoms, 32 k-points, spin-polarised, 6 steps): 13 s on 16 vCPUs (AMD EPYC).", "PBEsol+U single point with band energies, 2 runs (14 atoms, 140 k-points, spin-polarised): 19 s (bands at 29 k-points) and 26 s (bands at 101 k-points) on 16 vCPUs (AMD EPYC).", "PBEsol+U DFPT permittivity and Born charges with their ground state (14 atoms, 60 k-points, further k-points of its own for the field's response, spin-polarised): 72 s on 16 vCPUs (AMD EPYC).", "phonopy, phonon spectrum and thermal properties from given force constants (7 atoms): 3 s on 4 vCPUs (AMD EPYC).", "phonopy, phonon spectrum and thermal properties from given force constants (7 atoms): 14 s on 1 vCPU (Intel Xeon).", "phonopy, phonon density of states from given force constants (7 atoms): 5 s on 1 vCPU (Intel Xeon).", "phonopy, phonon dispersion from given force constants (7 atoms): 1 s on 1 vCPU (Intel Xeon).", "Together these used 16 vCPU-hours."]}}